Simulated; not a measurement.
{"material": "amorphous Zr₀.₈Lu₀.₂O₁.₉ on GaN", "family": "amorphous insulators on GaN and silicon carbide", "design": {"channel": "GaN", "host": "Zr", "guest": "Lu", "share": 0.2, "nitrogen": 0}, "what": "one periodic stack of partly crystallised Zr₀.₈Lu₀.₂O₁.₉ and GaN(0001), with two interfaces", "formula": "Ga120Lu8Zr32H18N120O85", "method": "Quenched from the melt with the learned potential PET-MAD, and partly relaxed in r²SCAN with the channel's inner planes held. The barriers use this stack's line-up, HSE06 edges for the channel, and dielectric-dependent PBE0 edges for the vibrating glass. The channel is two mirrored halves, whose backs are capped with hydrogen and face each other across a gap.", "check_against_measurements": {"summary": "Barriers for holes were compared with 18 photoemission values from three groups, mostly of simple oxides on GaN. A change of insulator within one group's values was 0.63 eV off, against 1.03 eV for predicting no change, but among the metal oxides alone it was hardly better than predicting no change. Barriers for electrons failed the same check (1.6 eV off, no better than no change), and oxynitrides, the interface's own dipole and the other properties are unchecked.", "properties": {"barrier for holes": {"bar": "missed, with an error in a change of 0.63 eV, where 0.5 was allowed and predicting no change gives 1.03", "least_change_taken_as_resolved": "0.65 eV"}}, "failed": {"barrier for electrons": "an error in a change of 1.63 eV, against a bar of 0.50 and 1.60 for predicting no change"}}, "known_limit": "Against 12 measured cases on GaN and SiC, ten of this method's conduction edges were within about 0.8 eV, as often high as low. MgO's was about 3 eV too low, and that of an oxide of Al and Ti 1.5 eV too high. So a change in the barrier for electrons between insulators was no better than predicting none.", "caveats": ["By our own rule, a cell is partly crystallised if its cations' strongest Bragg peak is over half a perfect crystal's. Glassy ones have 0.15 to 0.4 of it, and some lie between.", "The hybrid's gaps of these glasses can miss those of real films by about 2 eV either way. Silica's is 9.9 eV against a measured 8.9 (Afanas'ev and Stesmans, 2000), and MgO's barriers on GaN are 2.3 eV for holes and 0.1 for electrons, against a measured 1.2 and 2.8 (Supardan and colleagues, 2019)."], "against_photoemission": "This very pair wasn't compared. In the check's ZrO₂ on GaN, the insulator's conduction edge over the channel's valence edge is 0.32 eV below one group's measured value, and the barrier for holes is 0.75 eV above one group's measured value. This design may miss by another amount.", "quench_ps": 13.8, "partly_crystallised": true, "strongest_bragg_peak_of_the_cations": 0.508, "barriers_ev": {"electrons": 1.441, "holes": 1.073}, "r2scan_gap_at_one_k_point_ev": 2.415, "largest_force_left_ev_angstrom": 0.191, "structure_from_learned_potential": {"lattice_angstrom": [[9.567, 5.524, 0.0], [-9.567, 5.524, 0.0], [0.0, 0.0, 46.679]], "sites_fractional": [["Ga", 0.9956, 0.5013, 0.6014], ["Ga", 0.1677, 0.8359, 0.6024], ["Ga", 0.0051, 0.0056, 0.603], ["Ga", 0.1617, 0.3387, 0.599], ["Ga", 0.3298, 0.6684, 0.6015], ["Ga", 0.3324, 0.1722, 0.5983], ["Ga", 0.5043, 0.5015, 0.5995], ["Ga", 0.6642, 0.8306, 0.6026], ["Ga", 0.4992, 0.9999, 0.6024], ["Ga", 0.6652, 0.3334, 0.6002], ["Ga", 0.8364, 0.6733, 0.5989], ["Ga", 0.8307, 0.1666, 0.6019], ["N", 0.1637, 0.6678, 0.5879], ["N", 0.3337, 0.002, 0.5881], ["N", 0.1637, 0.171, 0.5867], ["N", 0.3345, 0.5031, 0.5878], ["N", 0.4988, 0.8343, 0.5879], ["N", 0.5007, 0.3355, 0.5856], ["N", 0.6687, 0.6711, 0.5863], ["N", 0.8339, 0.9996, 0.5896], ["N", 0.6648, 0.1651, 0.5877], ["N", 0.831, 0.5026, 0.587], ["N", 0.0052, 0.8407, 0.5875], ["N", 0.9931, 0.3337, 0.5866], ["Ga", 0.1661, 0.6668, 0.5459], ["Ga", 0.3336, 0.9995, 0.5458], ["Ga", 0.1655, 0.1666, 0.5451], ["Ga", 0.3338, 0.5008, 0.5455], ["Ga", 0.5002, 0.8337, 0.546], ["Ga", 0.5006, 0.3339, 0.5446], ["Ga", 0.6671, 0.6678, 0.545], ["Ga", 0.8336, 0.9997, 0.5466], ["Ga", 0.6664, 0.166, 0.5457], ["Ga", 0.8331, 0.5001, 0.5453], ["Ga", 0.0015, 0.8351, 0.5456], ["Ga", 0.9983, 0.3331, 0.5452], ["N", 0.0, 0.5, 0.5317], ["N", 0.1667, 0.8333, 0.5317], ["N", 0.0, 0.0, 0.5317], ["N", 0.1667, 0.3333, 0.5317], ["N", 0.3333, 0.6667, 0.5317], ["N", 0.3333, 0.1667, 0.5317], ["N", 0.5, 0.5, 0.5317], ["N", 0.6667, 0.8333, 0.5317], ["N", 0.5, 0.0, 0.5317], ["N", 0.6667, 0.3333, 0.5317], ["N", 0.8333, 0.6667, 0.5317], ["N", 0.8333, 0.1667, 0.5317], ["Ga", 0.0, 0.5, 0.4898], ["Ga", 0.1667, 0.8333, 0.4898], ["Ga", 0.0, 0.0, 0.4898], ["Ga", 0.1667, 0.3333, 0.4898], ["Ga", 0.3333, 0.6667, 0.4898], ["Ga", 0.3333, 0.1667, 0.4898], ["Ga", 0.5, 0.5, 0.4898], ["Ga", 0.6667, 0.8333, 0.4898], ["Ga", 0.5, 0.0, 0.4898], ["Ga", 0.6667, 0.3333, 0.4898], ["Ga", 0.8333, 0.6667, 0.4898], ["Ga", 0.8333, 0.1667, 0.4898], ["N", 0.1667, 0.6667, 0.4761], ["N", 0.3333, 1.0, 0.4761], ["N", 0.1667, 0.1667, 0.4761], ["N", 0.3333, 0.5, 0.4761], ["N", 0.5, 0.8333, 0.4761], ["N", 0.5, 0.3333, 0.4761], ["N", 0.6667, 0.6667, 0.4761], ["N", 0.8333, 1.0, 0.4761], ["N", 0.6667, 0.1667, 0.4761], ["N", 0.8333, 0.5, 0.4761], ["N", 0.0, 0.8333, 0.4761], ["N", 1.0, 0.3333, 0.4761], ["Ga", 0.1667, 0.6667, 0.4342], ["Ga", 0.3333, 1.0, 0.4342], ["Ga", 0.1667, 0.1667, 0.4342], ["Ga", 0.3333, 0.5, 0.4342], ["Ga", 0.5, 0.8333, 0.4342], ["Ga", 0.5, 0.3333, 0.4342], ["Ga", 0.6667, 0.6667, 0.4342], ["Ga", 0.8333, 1.0, 0.4342], ["Ga", 0.6667, 0.1667, 0.4342], ["Ga", 0.8333, 0.5, 0.4342], ["Ga", 0.0, 0.8333, 0.4342], ["Ga", 1.0, 0.3333, 0.4342], ["N", 0.0, 0.5, 0.4204], ["N", 0.1667, 0.8333, 0.4204], ["N", 0.0, 0.0, 0.4204], ["N", 0.1667, 0.3333, 0.4204], ["N", 0.3333, 0.6667, 0.4204], ["N", 0.3333, 0.1667, 0.4204], ["N", 0.5, 0.5, 0.4204], ["N", 0.6667, 0.8333, 0.4204], ["N", 0.5, 0.0, 0.4204], ["N", 0.6667, 0.3333, 0.4204], ["N", 0.8333, 0.6667, 0.4204], ["N", 0.8333, 0.1667, 0.4204], ["Ga", 0.0, 0.5, 0.3785], ["Ga", 0.1667, 0.8333, 0.3785], ["Ga", 0.0, 0.0, 0.3785], ["Ga", 0.1667, 0.3333, 0.3785], ["Ga", 0.3333, 0.6667, 0.3785], ["Ga", 0.3333, 0.1667, 0.3785], ["Ga", 0.5, 0.5, 0.3785], ["Ga", 0.6667, 0.8333, 0.3785], ["Ga", 0.5, 0.0, 0.3785], ["Ga", 0.6667, 0.3333, 0.3785], ["Ga", 0.8333, 0.6667, 0.3785], ["Ga", 0.8333, 0.1667, 0.3785], ["N", 0.1667, 0.6667, 0.3648], ["N", 0.3333, 1.0, 0.3648], ["N", 0.1667, 0.1667, 0.3648], ["N", 0.3333, 0.5, 0.3648], ["N", 0.5, 0.8333, 0.3648], ["N", 0.5, 0.3333, 0.3648], ["N", 0.6667, 0.6667, 0.3648], ["N", 0.8333, 1.0, 0.3648], ["N", 0.6667, 0.1667, 0.3648], ["N", 0.8333, 0.5, 0.3648], ["N", 0.0, 0.8333, 0.3648], ["N", 1.0, 0.3333, 0.3648], ["H", 0.3333, 1.0, 0.343], ["H", 0.1667, 0.1667, 0.343], ["H", 0.3333, 0.5, 0.343], ["H", 0.5, 0.8333, 0.343], ["H", 0.6667, 0.6667, 0.343], ["H", 0.6667, 0.1667, 0.343], ["H", 0.8333, 0.5, 0.343], ["H", 0.0, 0.8333, 0.343], ["H", 1.0, 0.3333, 0.343], ["Ga", 0.0019, 0.4974, 0.0005], ["Ga", 0.1649, 0.8283, 0.001], ["Ga", 0.0027, 0.9987, 0.9981], ["Ga", 0.1691, 0.3342, 0.0003], ["Ga", 0.3355, 0.6684, 0.0017], ["Ga", 0.3325, 0.157, 0.0015], ["Ga", 0.5011, 0.4969, 0.0011], ["Ga", 0.6657, 0.8277, 0.0001], ["Ga", 0.5031, 0.9969, 0.9989], ["Ga", 0.6642, 0.3286, 0.9992], ["Ga", 0.8334, 0.6668, 0.0029], ["Ga", 0.8357, 0.166, 0.998], ["N", 0.1665, 0.6636, 0.0146], ["N", 0.3352, 0.9916, 0.0142], ["N", 0.1679, 0.1659, 0.0133], ["N", 0.3356, 0.5001, 0.0137], ["N", 0.5032, 0.8328, 0.0142], ["N", 0.4986, 0.3284, 0.0139], ["N", 0.6655, 0.6637, 0.0149], ["N", 0.834, 0.9974, 0.0118], ["N", 0.6688, 0.1645, 0.013], ["N", 0.8325, 0.496, 0.0131], ["N", 0.0008, 0.8345, 0.0144], ["N", 0.0, 0.3304, 0.0136], ["Ga", 0.1666, 0.6664, 0.0561], ["Ga", 0.3341, 0.9986, 0.0558], ["Ga", 0.1665, 0.1664, 0.0553], ["Ga", 0.3336, 0.4999, 0.0557], ["Ga", 0.5007, 0.8339, 0.0558], ["Ga", 0.5002, 0.3327, 0.0557], ["Ga", 0.6662, 0.6666, 0.0563], ["Ga", 0.8338, 0.0001, 0.0546], ["Ga", 0.6672, 0.1662, 0.055], ["Ga", 0.833, 0.4987, 0.0555], ["Ga", 0.0006, 0.8346, 0.0559], ["Ga", 0.9996, 0.3326, 0.0554], ["N", 0.0, 0.5, 0.0693], ["N", 0.1667, 0.8333, 0.0693], ["N", 0.0, 0.0, 0.0693], ["N", 0.1667, 0.3333, 0.0693], ["N", 0.3333, 0.6667, 0.0693], ["N", 0.3333, 0.1667, 0.0693], ["N", 0.5, 0.5, 0.0693], ["N", 0.6667, 0.8333, 0.0693], ["N", 0.5, 0.0, 0.0693], ["N", 0.6667, 0.3333, 0.0693], ["N", 0.8333, 0.6667, 0.0693], ["N", 0.8333, 0.1667, 0.0693], ["Ga", 0.0, 0.5, 0.1113], ["Ga", 0.1667, 0.8333, 0.1113], ["Ga", 0.0, 0.0, 0.1113], ["Ga", 0.1667, 0.3333, 0.1113], ["Ga", 0.3333, 0.6667, 0.1113], ["Ga", 0.3333, 0.1667, 0.1113], ["Ga", 0.5, 0.5, 0.1113], ["Ga", 0.6667, 0.8333, 0.1113], ["Ga", 0.5, 0.0, 0.1113], ["Ga", 0.6667, 0.3333, 0.1113], ["Ga", 0.8333, 0.6667, 0.1113], ["Ga", 0.8333, 0.1667, 0.1113], ["N", 0.1667, 0.6667, 0.125], ["N", 0.3333, 1.0, 0.125], ["N", 0.1667, 0.1667, 0.125], ["N", 0.3333, 0.5, 0.125], ["N", 0.5, 0.8333, 0.125], ["N", 0.5, 0.3333, 0.125], ["N", 0.6667, 0.6667, 0.125], ["N", 0.8333, 1.0, 0.125], ["N", 0.6667, 0.1667, 0.125], ["N", 0.8333, 0.5, 0.125], ["N", 0.0, 0.8333, 0.125], ["N", 1.0, 0.3333, 0.125], ["Ga", 0.1667, 0.6667, 0.1669], ["Ga", 0.3333, 1.0, 0.1669], ["Ga", 0.1667, 0.1667, 0.1669], ["Ga", 0.3333, 0.5, 0.1669], ["Ga", 0.5, 0.8333, 0.1669], ["Ga", 0.5, 0.3333, 0.1669], ["Ga", 0.6667, 0.6667, 0.1669], ["Ga", 0.8333, 1.0, 0.1669], ["Ga", 0.6667, 0.1667, 0.1669], ["Ga", 0.8333, 0.5, 0.1669], ["Ga", 0.0, 0.8333, 0.1669], ["Ga", 1.0, 0.3333, 0.1669], ["N", 0.0, 0.5, 0.1806], ["N", 0.1667, 0.8333, 0.1806], ["N", 0.0, 0.0, 0.1806], ["N", 0.1667, 0.3333, 0.1806], ["N", 0.3333, 0.6667, 0.1806], ["N", 0.3333, 0.1667, 0.1806], ["N", 0.5, 0.5, 0.1806], ["N", 0.6667, 0.8333, 0.1806], ["N", 0.5, 0.0, 0.1806], ["N", 0.6667, 0.3333, 0.1806], ["N", 0.8333, 0.6667, 0.1806], ["N", 0.8333, 0.1667, 0.1806], ["Ga", 0.0, 0.5, 0.2226], ["Ga", 0.1667, 0.8333, 0.2226], ["Ga", 0.0, 0.0, 0.2226], ["Ga", 0.1667, 0.3333, 0.2226], ["Ga", 0.3333, 0.6667, 0.2226], ["Ga", 0.3333, 0.1667, 0.2226], ["Ga", 0.5, 0.5, 0.2226], ["Ga", 0.6667, 0.8333, 0.2226], ["Ga", 0.5, 0.0, 0.2226], ["Ga", 0.6667, 0.3333, 0.2226], ["Ga", 0.8333, 0.6667, 0.2226], ["Ga", 0.8333, 0.1667, 0.2226], ["N", 0.1667, 0.6667, 0.2363], ["N", 0.3333, 1.0, 0.2363], ["N", 0.1667, 0.1667, 0.2363], ["N", 0.3333, 0.5, 0.2363], ["N", 0.5, 0.8333, 0.2363], ["N", 0.5, 0.3333, 0.2363], ["N", 0.6667, 0.6667, 0.2363], ["N", 0.8333, 1.0, 0.2363], ["N", 0.6667, 0.1667, 0.2363], ["N", 0.8333, 0.5, 0.2363], ["N", 0.0, 0.8333, 0.2363], ["N", 1.0, 0.3333, 0.2363], ["H", 0.3333, 1.0, 0.2581], ["H", 0.1667, 0.1667, 0.2581], ["H", 0.3333, 0.5, 0.2581], ["H", 0.5, 0.8333, 0.2581], ["H", 0.6667, 0.6667, 0.2581], ["H", 0.6667, 0.1667, 0.2581], ["H", 0.8333, 0.5, 0.2581], ["H", 0.0, 0.8333, 0.2581], ["H", 1.0, 0.3333, 0.2581], ["O", 0.9926, 0.7378, 0.8539], ["O", 0.5224, 0.4738, 0.9059], ["O", 0.875, 0.6438, 0.6949], ["O", 0.8183, 0.1585, 0.6427], ["Zr", 0.7348, 0.9524, 0.8774], ["O", 0.0387, 0.3157, 0.843], ["Zr", 0.6869, 0.0244, 0.7532], ["Zr", 0.2845, 0.0386, 0.7249], ["O", 0.0273, 0.532, 0.8042], ["O", 0.8819, 0.0792, 0.9046], ["O", 0.1543, 0.6018, 0.858], ["O", 0.856, 0.6944, 0.6385], ["O", 0.7824, 0.5574, 0.9136], ["O", 0.1711, 0.3975, 0.7875], ["Zr", 0.0817, 0.6931, 0.7301], ["O", 0.0356, 0.2131, 0.6891], ["Zr", 0.1959, 0.2295, 0.6625], ["Zr", 0.9338, 0.8671, 0.7826], ["O", 0.1164, 0.0729, 0.7415], ["O", 0.5923, 0.9873, 0.9056], ["O", 0.1738, 0.5926, 0.7527], ["O", 0.509, 0.8373, 0.7548], ["O", 0.8767, 0.9865, 0.8478], ["Zr", 0.1523, 0.7744, 0.8767], ["Zr", 0.6862, 0.1807, 0.9345], ["O", 0.522, 0.6622, 0.7936], ["O", 0.1646, 0.6513, 0.6955], ["Zr", 0.1892, 0.5256, 0.9353], ["Lu", 0.4726, 0.1705, 0.6634], ["Zr", 0.7221, 0.3617, 0.7275], ["O", 0.8382, 0.4582, 0.8547], ["O", 0.0531, 0.0909, 0.7959], ["O", 0.1369, 0.8712, 0.6994], ["Zr", 0.949, 0.0687, 0.721], ["O", 0.5321, 0.2223, 0.9063], ["O", 0.1015, 0.3621, 0.9085], ["Zr", 0.4478, 0.3982, 0.7145], ["O", 0.0635, 0.812, 0.8002], ["O", 0.6401, 0.8148, 0.6422], ["Lu", 0.6531, 0.9766, 0.6687], ["Zr", 0.5594, 0.8538, 0.8136], ["O", 0.0258, 0.0193, 0.9585], ["O", 0.3358, 0.4316, 0.682], ["O", 0.3262, 0.6714, 0.6414], ["O", 0.7929, 0.3096, 0.9027], ["O", 0.3785, 0.3077, 0.8011], ["O", 0.4727, 0.7916, 0.6866], ["O", 0.0849, 0.6019, 0.9089], ["Lu", 0.2782, 0.8753, 0.8003], ["O", 0.8468, 0.1799, 0.9578], ["O", 0.5152, 0.4889, 0.9614], ["O", 0.3302, 0.714, 0.8039], ["O", 0.824, 0.3313, 0.6945], ["Zr", 0.4884, 0.5935, 0.8759], ["O", 0.0237, 0.5199, 0.9608], ["Lu", 0.566, 0.504, 0.8096], ["O", 0.5674, 0.2378, 0.8496], ["Zr", 0.9519, 0.3304, 0.665], ["Zr", 0.3014, 0.8101, 0.6727], ["O", 0.6519, 0.5037, 0.7388], ["O", 0.9704, 0.4792, 0.6402], ["O", 0.2994, 0.9406, 0.9044], ["Zr", 0.1831, 0.9808, 0.9335], ["O", 0.8091, 0.888, 0.7478], ["O", 0.5833, 0.3415, 0.6943], ["O", 0.0316, 0.8144, 0.9108], ["Zr", 0.6701, 0.4049, 0.8807], ["O", 0.5703, 0.7771, 0.8525], ["O", 0.1329, 0.3376, 0.6383], ["O", 0.5384, 0.5244, 0.6384], ["O", 0.6478, 0.3269, 0.6391], ["O", 0.3308, 0.1193, 0.9631], ["O", 0.5109, 0.015, 0.7995], ["O", 0.6607, 0.1955, 0.7529], ["O", 0.9138, 0.4894, 0.7442], ["O", 0.3729, 0.6404, 0.9093], ["O", 0.6175, 0.529, 0.8546], ["O", 0.9414, 0.7517, 0.7482], ["O", 0.4944, 0.9986, 0.643], ["Zr", 0.9048, 0.6081, 0.8211], ["O", 0.307, 0.1882, 0.6929], ["Zr", 0.925, 0.1324, 0.8195], ["O", 0.3396, 0.6857, 0.9619], ["O", 0.6003, 0.6083, 0.694], ["Zr", 0.6668, 0.6321, 0.9352], ["Lu", 0.4352, 0.2957, 0.9356], ["O", 0.5332, 0.9883, 0.9595], ["Zr", 0.775, 0.7118, 0.7223], ["O", 0.8268, 0.6733, 0.9633], ["Lu", 0.4787, 0.0491, 0.8745], ["Zr", 0.9976, 0.8358, 0.6663], ["Zr", 0.3722, 0.638, 0.7638], ["Zr", 0.4668, 0.6304, 0.6636], ["O", 0.1704, 0.8379, 0.6428], ["O", 0.8883, 0.8931, 0.6941], ["O", 0.4108, 0.0064, 0.6962], ["O", 0.7048, 0.417, 0.8025], ["Zr", 0.1953, 0.508, 0.8269], ["O", 0.7463, 0.9742, 0.7941], ["O", 0.3545, 0.4995, 0.8447], ["O", 0.9321, 0.2005, 0.751], ["O", 0.6412, 0.3019, 0.9597], ["O", 0.1677, 0.3547, 0.9607], ["O", 0.6483, 0.7653, 0.9053], ["Zr", 0.9681, 0.6488, 0.9372], ["Lu", 0.7068, 0.5144, 0.6621], ["Zr", 0.6544, 0.2213, 0.8128], ["O", 0.792, 0.6977, 0.8034], ["O", 0.3882, 0.2311, 0.7453], ["Zr", 0.5086, 0.8176, 0.935], ["O", 0.2116, 0.1698, 0.9182], ["O", 0.3577, 0.4566, 0.7466], ["Zr", 0.0367, 0.1787, 0.932], ["O", 0.7391, 0.0313, 0.7118], ["O", 0.3077, 0.9007, 0.8474], ["O", 0.8446, 0.254, 0.8012], ["O", 0.1307, 0.8144, 0.9619], ["O", 0.2407, 0.8763, 0.7521], ["Lu", 0.9806, 0.4069, 0.8783], ["O", 0.0427, 0.0187, 0.6435], ["Zr", 0.9954, 0.3996, 0.7701], ["O", 0.3318, 0.1988, 0.6372], ["O", 0.6629, 0.0469, 0.8469], ["O", 0.6392, 0.7874, 0.9604], ["Zr", 0.2427, 0.2579, 0.7727]]}, "structure_after_r2scan": {"lattice_angstrom": [[9.567, 5.524, 0.0], [-9.567, 5.524, 0.0], [0.0, 0.0, 46.679]], "sites_fractional": [["Ga", 0.9961, 0.5, 0.6014], ["Ga", 0.1686, 0.8349, 0.6023], ["Ga", 0.0057, 0.004, 0.6031], ["Ga", 0.1625, 0.3376, 0.5991], ["Ga", 0.3307, 0.6676, 0.6016], ["Ga", 0.3329, 0.1715, 0.5982], ["Ga", 0.5047, 0.5011, 0.5995], ["Ga", 0.6647, 0.8302, 0.6028], ["Ga", 0.5001, 0.9994, 0.6025], ["Ga", 0.6656, 0.3325, 0.6001], ["Ga", 0.837, 0.6724, 0.5988], ["Ga", 0.8311, 0.1651, 0.6018], ["N", 0.1645, 0.6669, 0.5879], ["N", 0.3345, 0.0016, 0.588], ["N", 0.1641, 0.1699, 0.5867], ["N", 0.3349, 0.5025, 0.5877], ["N", 0.4995, 0.8338, 0.588], ["N", 0.5013, 0.3351, 0.5856], ["N", 0.6695, 0.6709, 0.5864], ["N", 0.8346, 0.9984, 0.5895], ["N", 0.6656, 0.1645, 0.5876], ["N", 0.8317, 0.5019, 0.5869], ["N", 0.006, 0.8397, 0.5874], ["N", 0.9938, 0.3326, 0.5866], ["Ga", 0.1662, 0.6667, 0.5459], ["Ga", 0.3338, 0.9995, 0.5459], ["Ga", 0.1654, 0.1665, 0.5452], ["Ga", 0.3338, 0.5007, 0.5456], ["Ga", 0.5002, 0.8336, 0.5461], ["Ga", 0.5006, 0.334, 0.5446], ["Ga", 0.6672, 0.6679, 0.5451], ["Ga", 0.8337, 0.9995, 0.5466], ["Ga", 0.6664, 0.1659, 0.5458], ["Ga", 0.8332, 0.5, 0.5454], ["Ga", 0.0016, 0.8351, 0.5457], ["Ga", 0.9984, 0.333, 0.5453], ["N", 0.0, 0.5, 0.5317], ["N", 0.1667, 0.8333, 0.5317], ["N", 0.0, 0.0, 0.5317], ["N", 0.1667, 0.3333, 0.5317], ["N", 0.3333, 0.6667, 0.5317], ["N", 0.3333, 0.1667, 0.5317], ["N", 0.5, 0.5, 0.5317], ["N", 0.6667, 0.8333, 0.5317], ["N", 0.5, 0.0, 0.5317], ["N", 0.6667, 0.3333, 0.5317], ["N", 0.8333, 0.6667, 0.5317], ["N", 0.8333, 0.1667, 0.5317], ["Ga", 0.0, 0.5, 0.4898], ["Ga", 0.1667, 0.8333, 0.4898], ["Ga", 0.0, 0.0, 0.4898], ["Ga", 0.1667, 0.3333, 0.4898], ["Ga", 0.3333, 0.6667, 0.4898], ["Ga", 0.3333, 0.1667, 0.4898], ["Ga", 0.5, 0.5, 0.4898], ["Ga", 0.6667, 0.8333, 0.4898], ["Ga", 0.5, 0.0, 0.4898], ["Ga", 0.6667, 0.3333, 0.4898], ["Ga", 0.8333, 0.6667, 0.4898], ["Ga", 0.8333, 0.1667, 0.4898], ["N", 0.1667, 0.6667, 0.4761], ["N", 0.3333, 1.0, 0.4761], ["N", 0.1667, 0.1667, 0.4761], ["N", 0.3333, 0.5, 0.4761], ["N", 0.5, 0.8333, 0.4761], ["N", 0.5, 0.3333, 0.4761], ["N", 0.6667, 0.6667, 0.4761], ["N", 0.8333, 1.0, 0.4761], ["N", 0.6667, 0.1667, 0.4761], ["N", 0.8333, 0.5, 0.4761], ["N", 0.0, 0.8333, 0.4761], ["N", 1.0, 0.3333, 0.4761], ["Ga", 0.1667, 0.6667, 0.4342], ["Ga", 0.3333, 1.0, 0.4342], ["Ga", 0.1667, 0.1667, 0.4342], ["Ga", 0.3333, 0.5, 0.4342], ["Ga", 0.5, 0.8333, 0.4342], ["Ga", 0.5, 0.3333, 0.4342], ["Ga", 0.6667, 0.6667, 0.4342], ["Ga", 0.8333, 1.0, 0.4342], ["Ga", 0.6667, 0.1667, 0.4342], ["Ga", 0.8333, 0.5, 0.4342], ["Ga", 0.0, 0.8333, 0.4342], ["Ga", 1.0, 0.3333, 0.4342], ["N", 0.0, 0.5, 0.4204], ["N", 0.1667, 0.8333, 0.4204], ["N", 0.0, 0.0, 0.4204], ["N", 0.1667, 0.3333, 0.4204], ["N", 0.3333, 0.6667, 0.4204], ["N", 0.3333, 0.1667, 0.4204], ["N", 0.5, 0.5, 0.4204], ["N", 0.6667, 0.8333, 0.4204], ["N", 0.5, 0.0, 0.4204], ["N", 0.6667, 0.3333, 0.4204], ["N", 0.8333, 0.6667, 0.4204], ["N", 0.8333, 0.1667, 0.4204], ["Ga", 0.0, 0.5, 0.3785], ["Ga", 0.1667, 0.8333, 0.3785], ["Ga", 0.0, 0.0, 0.3785], ["Ga", 0.1667, 0.3333, 0.3785], ["Ga", 0.3333, 0.6667, 0.3785], ["Ga", 0.3333, 0.1667, 0.3785], ["Ga", 0.5, 0.5, 0.3785], ["Ga", 0.6667, 0.8333, 0.3785], ["Ga", 0.5, 0.0, 0.3785], ["Ga", 0.6667, 0.3333, 0.3785], ["Ga", 0.8333, 0.6667, 0.3785], ["Ga", 0.8333, 0.1667, 0.3785], ["N", 0.1667, 0.6667, 0.3648], ["N", 0.3333, 1.0, 0.3648], ["N", 0.1667, 0.1667, 0.3648], ["N", 0.3333, 0.5, 0.3648], ["N", 0.5, 0.8333, 0.3648], ["N", 0.5, 0.3333, 0.3648], ["N", 0.6667, 0.6667, 0.3648], ["N", 0.8333, 1.0, 0.3648], ["N", 0.6667, 0.1667, 0.3648], ["N", 0.8333, 0.5, 0.3648], ["N", 0.0, 0.8333, 0.3648], ["N", 1.0, 0.3333, 0.3648], ["H", 0.3333, 1.0, 0.343], ["H", 0.1667, 0.1667, 0.343], ["H", 0.3333, 0.5, 0.343], ["H", 0.5, 0.8333, 0.343], ["H", 0.6667, 0.6667, 0.343], ["H", 0.6667, 0.1667, 0.343], ["H", 0.8333, 0.5, 0.343], ["H", 0.0, 0.8333, 0.343], ["H", 1.0, 0.3333, 0.343], ["Ga", 0.0011, 0.4986, 0.0004], ["Ga", 0.1626, 0.8285, 0.0007], ["Ga", 0.9999, 0.9999, 0.9988], ["Ga", 0.1689, 0.3364, 0.0001], ["Ga", 0.3345, 0.6698, 0.0012], ["Ga", 0.3314, 0.1582, 0.0008], ["Ga", 0.4997, 0.4969, 0.0007], ["Ga", 0.6634, 0.8278, 0.9997], ["Ga", 0.5027, 0.9978, 0.9988], ["Ga", 0.6644, 0.3298, 0.9996], ["Ga", 0.8316, 0.6674, 0.0028], ["Ga", 0.8338, 0.1673, 0.9988], ["N", 0.1659, 0.6649, 0.0145], ["N", 0.3338, 0.9926, 0.0136], ["N", 0.1671, 0.1674, 0.0133], ["N", 0.3352, 0.5019, 0.0136], ["N", 0.5019, 0.8334, 0.0141], ["N", 0.4975, 0.3287, 0.0137], ["N", 0.6636, 0.6639, 0.0148], ["N", 0.8313, 0.9977, 0.0121], ["N", 0.6672, 0.1647, 0.0135], ["N", 0.8326, 0.4979, 0.0134], ["N", 0.9991, 0.8353, 0.0145], ["N", 0.0, 0.332, 0.0137], ["Ga", 0.1665, 0.6666, 0.0559], ["Ga", 0.334, 0.9987, 0.0554], ["Ga", 0.1666, 0.1668, 0.0552], ["Ga", 0.3335, 0.5002, 0.0556], ["Ga", 0.5005, 0.8339, 0.0556], ["Ga", 0.4999, 0.3326, 0.0555], ["Ga", 0.6658, 0.6666, 0.0561], ["Ga", 0.8331, 0.9998, 0.0547], ["Ga", 0.6667, 0.1661, 0.0552], ["Ga", 0.8331, 0.499, 0.0555], ["Ga", 0.0003, 0.8345, 0.0559], ["Ga", 0.9997, 0.3329, 0.0554], ["N", 0.0, 0.5, 0.0693], ["N", 0.1667, 0.8333, 0.0693], ["N", 0.0, 0.0, 0.0693], ["N", 0.1667, 0.3333, 0.0693], ["N", 0.3333, 0.6667, 0.0693], ["N", 0.3333, 0.1667, 0.0693], ["N", 0.5, 0.5, 0.0693], ["N", 0.6667, 0.8333, 0.0693], ["N", 0.5, 0.0, 0.0693], ["N", 0.6667, 0.3333, 0.0693], ["N", 0.8333, 0.6667, 0.0693], ["N", 0.8333, 0.1667, 0.0693], ["Ga", 0.0, 0.5, 0.1113], ["Ga", 0.1667, 0.8333, 0.1113], ["Ga", 0.0, 0.0, 0.1113], ["Ga", 0.1667, 0.3333, 0.1113], ["Ga", 0.3333, 0.6667, 0.1113], ["Ga", 0.3333, 0.1667, 0.1113], ["Ga", 0.5, 0.5, 0.1113], ["Ga", 0.6667, 0.8333, 0.1113], ["Ga", 0.5, 0.0, 0.1113], ["Ga", 0.6667, 0.3333, 0.1113], ["Ga", 0.8333, 0.6667, 0.1113], ["Ga", 0.8333, 0.1667, 0.1113], ["N", 0.1667, 0.6667, 0.125], ["N", 0.3333, 1.0, 0.125], ["N", 0.1667, 0.1667, 0.125], ["N", 0.3333, 0.5, 0.125], ["N", 0.5, 0.8333, 0.125], ["N", 0.5, 0.3333, 0.125], ["N", 0.6667, 0.6667, 0.125], ["N", 0.8333, 1.0, 0.125], ["N", 0.6667, 0.1667, 0.125], ["N", 0.8333, 0.5, 0.125], ["N", 0.0, 0.8333, 0.125], ["N", 1.0, 0.3333, 0.125], ["Ga", 0.1667, 0.6667, 0.1669], ["Ga", 0.3333, 1.0, 0.1669], ["Ga", 0.1667, 0.1667, 0.1669], ["Ga", 0.3333, 0.5, 0.1669], ["Ga", 0.5, 0.8333, 0.1669], ["Ga", 0.5, 0.3333, 0.1669], ["Ga", 0.6667, 0.6667, 0.1669], ["Ga", 0.8333, 1.0, 0.1669], ["Ga", 0.6667, 0.1667, 0.1669], ["Ga", 0.8333, 0.5, 0.1669], ["Ga", 0.0, 0.8333, 0.1669], ["Ga", 1.0, 0.3333, 0.1669], ["N", 0.0, 0.5, 0.1806], ["N", 0.1667, 0.8333, 0.1806], ["N", 0.0, 0.0, 0.1806], ["N", 0.1667, 0.3333, 0.1806], ["N", 0.3333, 0.6667, 0.1806], ["N", 0.3333, 0.1667, 0.1806], ["N", 0.5, 0.5, 0.1806], ["N", 0.6667, 0.8333, 0.1806], ["N", 0.5, 0.0, 0.1806], ["N", 0.6667, 0.3333, 0.1806], ["N", 0.8333, 0.6667, 0.1806], ["N", 0.8333, 0.1667, 0.1806], ["Ga", 0.0, 0.5, 0.2226], ["Ga", 0.1667, 0.8333, 0.2226], ["Ga", 0.0, 0.0, 0.2226], ["Ga", 0.1667, 0.3333, 0.2226], ["Ga", 0.3333, 0.6667, 0.2226], ["Ga", 0.3333, 0.1667, 0.2226], ["Ga", 0.5, 0.5, 0.2226], ["Ga", 0.6667, 0.8333, 0.2226], ["Ga", 0.5, 0.0, 0.2226], ["Ga", 0.6667, 0.3333, 0.2226], ["Ga", 0.8333, 0.6667, 0.2226], ["Ga", 0.8333, 0.1667, 0.2226], ["N", 0.1667, 0.6667, 0.2363], ["N", 0.3333, 1.0, 0.2363], ["N", 0.1667, 0.1667, 0.2363], ["N", 0.3333, 0.5, 0.2363], ["N", 0.5, 0.8333, 0.2363], ["N", 0.5, 0.3333, 0.2363], ["N", 0.6667, 0.6667, 0.2363], ["N", 0.8333, 1.0, 0.2363], ["N", 0.6667, 0.1667, 0.2363], ["N", 0.8333, 0.5, 0.2363], ["N", 0.0, 0.8333, 0.2363], ["N", 1.0, 0.3333, 0.2363], ["H", 0.3333, 1.0, 0.2581], ["H", 0.1667, 0.1667, 0.2581], ["H", 0.3333, 0.5, 0.2581], ["H", 0.5, 0.8333, 0.2581], ["H", 0.6667, 0.6667, 0.2581], ["H", 0.6667, 0.1667, 0.2581], ["H", 0.8333, 0.5, 0.2581], ["H", 0.0, 0.8333, 0.2581], ["H", 1.0, 0.3333, 0.2581], ["O", 0.9547, 0.7083, 0.8558], ["O", 0.5138, 0.4788, 0.905], ["O", 0.8749, 0.6372, 0.6949], ["O", 0.818, 0.1541, 0.6423], ["Zr", 0.7399, 0.9664, 0.8769], ["O", 0.0398, 0.3155, 0.842], ["Zr", 0.7017, 0.0315, 0.7544], ["Zr", 0.285, 0.0343, 0.7253], ["O", 0.016, 0.518, 0.8025], ["O", 0.8671, 0.0911, 0.9068], ["O", 0.1239, 0.5916, 0.8565], ["O", 0.8565, 0.6907, 0.6383], ["O", 0.7717, 0.5556, 0.9133], ["O", 0.1753, 0.4024, 0.7866], ["Zr", 0.0801, 0.6882, 0.7299], ["O", 0.0338, 0.2055, 0.6884], ["Zr", 0.1979, 0.2278, 0.6628], ["Zr", 0.934, 0.8641, 0.7828], ["O", 0.1145, 0.0653, 0.7418], ["O", 0.5775, 0.9876, 0.904], ["O", 0.1731, 0.5889, 0.7512], ["O", 0.5185, 0.8397, 0.76], ["O", 0.8855, 0.9822, 0.8505], ["Zr", 0.1254, 0.7646, 0.8766], ["Zr", 0.6822, 0.1822, 0.935], ["O", 0.506, 0.6416, 0.794], ["O", 0.1622, 0.6473, 0.6948], ["Zr", 0.1871, 0.5307, 0.9343], ["Lu", 0.4719, 0.1682, 0.6634], ["Zr", 0.7215, 0.3559, 0.7264], ["O", 0.8128, 0.4211, 0.8513], ["O", 0.0513, 0.0865, 0.7964], ["O", 0.1378, 0.8677, 0.6995], ["Zr", 0.9497, 0.059, 0.7199], ["O", 0.5173, 0.2248, 0.9078], ["O", 0.0915, 0.3622, 0.909], ["Zr", 0.4473, 0.3946, 0.715], ["O", 0.0599, 0.8028, 0.8018], ["O", 0.6401, 0.8147, 0.6424], ["Lu", 0.6525, 0.9747, 0.6694], ["Zr", 0.556, 0.8371, 0.8097], ["O", 0.0138, 0.0189, 0.9593], ["O", 0.3366, 0.4287, 0.6821], ["O", 0.3284, 0.6699, 0.6414], ["O", 0.7826, 0.3171, 0.9035], ["O", 0.3691, 0.301, 0.8014], ["O", 0.4715, 0.7884, 0.6871], ["O", 0.0774, 0.6023, 0.9087], ["Lu", 0.281, 0.8804, 0.8016], ["O", 0.8449, 0.1833, 0.9588], ["O", 0.5068, 0.4859, 0.961], ["O", 0.3214, 0.7111, 0.8031], ["O", 0.82, 0.32, 0.6935], ["Zr", 0.4958, 0.6067, 0.8742], ["O", 0.0208, 0.5193, 0.9608], ["Lu", 0.565, 0.4907, 0.8077], ["O", 0.5451, 0.2285, 0.8518], ["Zr", 0.9522, 0.3257, 0.6645], ["Zr", 0.3005, 0.8071, 0.6728], ["O", 0.6498, 0.4984, 0.7389], ["O", 0.9708, 0.4751, 0.6399], ["O", 0.2768, 0.9352, 0.9056], ["Zr", 0.1629, 0.976, 0.9344], ["O", 0.8118, 0.8815, 0.7481], ["O", 0.5828, 0.339, 0.6939], ["O", 0.0125, 0.8084, 0.9117], ["Zr", 0.6577, 0.398, 0.8811], ["O", 0.5707, 0.7993, 0.8517], ["O", 0.1344, 0.3343, 0.6382], ["O", 0.5376, 0.5234, 0.6382], ["O", 0.6471, 0.3255, 0.639], ["O", 0.3216, 0.123, 0.9621], ["O", 0.5206, 0.0127, 0.8072], ["O", 0.6535, 0.1824, 0.7487], ["O", 0.9136, 0.4818, 0.743], ["O", 0.369, 0.6461, 0.9087], ["O", 0.6085, 0.5256, 0.8532], ["O", 0.9429, 0.7463, 0.7486], ["O", 0.4954, 0.9975, 0.6429], ["Zr", 0.8976, 0.5978, 0.8199], ["O", 0.307, 0.1847, 0.693], ["Zr", 0.9209, 0.1266, 0.8216], ["O", 0.3367, 0.6885, 0.9615], ["O", 0.6012, 0.606, 0.6941], ["Zr", 0.6589, 0.6314, 0.9349], ["Lu", 0.4062, 0.2972, 0.9334], ["O", 0.5329, 0.9908, 0.9594], ["Zr", 0.7757, 0.7057, 0.7227], ["O", 0.8168, 0.6673, 0.9634], ["Lu", 0.4468, 0.0429, 0.8774], ["Zr", 0.9989, 0.8309, 0.666], ["Zr", 0.3659, 0.6325, 0.763], ["Zr", 0.4673, 0.6281, 0.6641], ["O", 0.1717, 0.8348, 0.6425], ["O", 0.8876, 0.8848, 0.6937], ["O", 0.4101, 0.0029, 0.696], ["O", 0.7055, 0.409, 0.8023], ["Zr", 0.1874, 0.5103, 0.8262], ["O", 0.7524, 0.9621, 0.7958], ["O", 0.3445, 0.5134, 0.8473], ["O", 0.9369, 0.1941, 0.7495], ["O", 0.6512, 0.3055, 0.9606], ["O", 0.1704, 0.3587, 0.9604], ["O", 0.6455, 0.7712, 0.9052], ["Zr", 0.9555, 0.6405, 0.9374], ["Lu", 0.7052, 0.5125, 0.6621], ["Zr", 0.674, 0.2279, 0.8205], ["O", 0.7875, 0.6891, 0.8019], ["O", 0.3834, 0.228, 0.7456], ["Zr", 0.505, 0.82, 0.934], ["O", 0.1914, 0.1641, 0.9176], ["O", 0.3567, 0.456, 0.7458], ["Zr", 0.0246, 0.1827, 0.9337], ["O", 0.7399, 0.0212, 0.7127], ["O", 0.2821, 0.8942, 0.8489], ["O", 0.8394, 0.2368, 0.7968], ["O", 0.1198, 0.8108, 0.9621], ["O", 0.2417, 0.8747, 0.753], ["Lu", 0.9652, 0.3904, 0.8771], ["O", 0.0433, 0.013, 0.6433], ["Zr", 0.994, 0.3907, 0.7688], ["O", 0.3319, 0.1966, 0.637], ["O", 0.7389, 0.1145, 0.8496], ["O", 0.6342, 0.7875, 0.9602], ["Zr", 0.2354, 0.2519, 0.7727]]}, "definitions": "The barrier for holes is the channel's valence edge less the insulator's, and that for electrons is the insulator's conduction edge less the channel's. By our own rule, the glass's valence edge passes over one filled level for every 20 anions, which in oxides usually puts it 0.2 to 0.7 eV under the highest, and with nitrogen can put it further. Its conduction edge passes over up to as many empty levels that are spread over fewer than ten atoms.", "run_times": ["r²SCAN and HSE06 on the channel's crystal (4 atoms): 11 s on 16 vCPUs (Intel Xeon).", "melt, quench and vibrations of the glass with PET-MAD, 6 runs (87 atoms): 1,240 to 1,305 s each on 4 vCPUs (AMD EPYC).", "r²SCAN relaxation of the glass in the DFT code, 6 runs (87 atoms): 275 to 957 s each on 16 vCPUs (Intel Xeon).", "levels of the glass in the DFT code, once with HSE06 and twice with dielectric-dependent PBE0, 6 runs (87 atoms): 251 to 501 s each on 16 vCPUs (Intel Xeon).", "melt and quench of the insulator on the channel with PET-MAD, 10 runs (293 atoms): 653 to 1,608 s each on 16 vCPUs (AMD EPYC, Intel Xeon).", "r²SCAN relaxation of the stack in the DFT code, 10 runs (383 atoms): 479 to 1,152 s each on 16 vCPUs (Intel Xeon)."]}